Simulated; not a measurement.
{"formula": "Sc5SiO5", "space_group": "C2/m", "property": "optical response and colour of a metal", "method": {"name": "r²SCAN", "program": "dft", "known_error": "In our tests on 21 metals, its reflectance near 633 nm missed the measured one by 4 percentage points in the median, but by 19 to 28 in copper, TiN and AuAl₂, and in an earlier test by 38 in VN."}, "notes": ["The spectrum is that of independent particles, without local fields or spin–orbit coupling. The free electrons' damping isn't calculated, but taken as 0.1 eV. The transitions between bands are smeared by 0.1 eV, and their lifetimes, which would smooth peaks and dips, are left out.", "A reflectance is a flat surface's at normal incidence, and the colour is that of its mirror reflection in daylight. They and ε are means over polarisations. The film is free-standing and has that mean ε, and the sunlight is AM1.5G. The sphere is far smaller than the wavelength, and a value for a range is a mean over photon energy.", "The lowest plasmon is taken as the first energy at which ε₁ rises through zero with an ε₂ under 2, or under 5 if that zero is sharp. The strongest peak of energy loss can lie far higher."], "caution": "The crystal's structure or ground state is in some doubt; see the notes after the results.", "values": {"unscreened_plasma_energy_of_free_electrons_eV": 2.66, "least_unscreened_plasma_energy_over_polarisations_eV": 1.54, "polarisation_of_plasmon_and_onset": "in the direction in which the crystal conducts best", "lowest_plasmon_eV": 1.32, "interband_onset_eV": null, "width_of_clear_window_above_plasmon_eV": 0.12, "reflectance_percent": {"450 nm": 28, "550 nm": 23, "633 nm": 22, "650 nm": 22}, "permittivity_at_633_nm": {"ε1": 6.0, "ε2": 3.7}, "interband_ε2": {"0.5 eV": 3.9, "0.75 eV": 2.3, "1 eV": 1.5, "1.25 eV": 2.1, "1.5 eV": 2.9, "2 eV": 3.7, "3 eV": 6.3, "5 eV": 3.5}, "colour_CIELAB": {"L*": 55, "a*": 2, "b*": -7, "C*": 7}, "sunlight_absorbed_by_an_opaque_piece_percent": 71, "daylight_through_a_10_nm_film_percent": 64, "width_of_hyperbolic_range_eV": 0.49, "absorption_of_a_small_sphere_in_water_um2_per_um3": {"400 to 700 nm": 10, "700 to 1350 nm": 9.8}, "mean_interband_ε2_from_800_to_2500_nm": 2.4}, "structure": {"cell": {"a": 11.006, "b": 4.728, "c": 6.757, "beta": 116.22}, "sites": [["Sc", "2a", 0, 0, 0], ["Sc", "4i", 0.2799, 0, 0.6656], ["Sc", "4i", 0.3526, 0, 0.2025], ["Si", "2b", 0, 0.5, 0], ["O", "2d", 0, 0.5, 0.5], ["O", "4i", 0.1721, 0, 0.8433], ["O", "4i", 0.2025, 0, 0.3225]], "relaxed_in": "r²SCAN", "starting_structure": "a guess, made by putting other elements into a known structure and scaling its cell"}, "ground_state": {"method": "r²SCAN", "program": "dft", "energy_above_hull_meV_per_atom": 429, "magnetic_order": "none"}, "notes_on_the_results": {"notes": ["The free electrons' plasma energy is 2.66 eV (3.9 along b, 1.8 at 51° from a and 1.5 at 25° from c). The plasmon is given for light polarised in the direction in which the crystal conducts best. With the transitions between bands, the lowest plasmon lies at 1.32 eV, where that polarisation's ε₁ rises through zero and ε₂, with the free electrons' part, is 1.3.", "Up to 8 eV, the mean ε₂ of the transitions between bands has a local peak of 6.8 at 3.7 eV. For light polarised in the direction in which the crystal conducts best, the ε₂ of the transitions between bands is already over 1 at 0.3 eV, the lowest energy that is looked at, so no onset is given. But it falls under 1 higher up. Counting only energies below 5 eV, it stays there longest from 0.32 eV, and that stretch ends at 1.45 eV. It stays under 1 from the plasmon up to 1.45 eV, which is a clear window of 0.12 eV.", "At 633 nm, depending on the polarisation, the reflectance runs from 20 to 24%, a contrast of 4 points.", "Between 0.5 and 5 eV, a small sphere of it in water absorbs with its most prominent peak at 1.15 eV, where its cross-section for each volume is 30 μm² per μm³ and ε is −3.3 + 1.5i for the polarisation that absorbs most. By 5 eV that cross-section has risen further, to 39. The sphere's plasmon needs ε₁ near −3.5 and a small ε₂.", "From 0.75 eV to 1.24 eV the crystal is hyperbolic: ε₁ is negative for one polarisation and positive for another, and in both larger in size than ε₂. The loss matters least at 1.03 eV, where ε is −6.5 + 1.8i along b and 5.8 + 1.6i nearly perpendicular to the bc plane. Its lower end is set by the positive ε₁, and just beyond it ε is 1.9 + 2.2i at 37° from a. Its upper end is set by the negative ε₁, and just beyond it ε is −1.3 + 1.4i along b.", "The remaining notes are on the crystal's structure and ground state.", "The crystal's relaxation moved far from the starting structure."]}, "run_times": {"this_property": ["r²SCAN single point with independent-particle optics (11 atoms, 420 k-points, 74 empty bands): 7.5 min on 16 vCPUs (AMD EPYC)."]}}